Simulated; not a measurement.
{"formula": "In4SnSe8", "space_group": "R3m", "property": "relaxed structure and formation energy", "method": {"name": "r²SCAN+rVV10", "program": "dft", "known_error": "On compounds with a large volume per atom in our tests, it missed measured formation enthalpies by 0.06 eV per atom and volumes by 1.7% on average. Its competing phases and elements may have used any of our builds. Put on one zero, their energies agreed within 0.13 meV per atom in nine of ten, but about one magnetic run in fifty ended in another state."}, "notes": ["A learned potential took the relaxation's first steps, and DFT finished it. No distortion of lower symmetry was looked for, except any that an order of spins or orbitals brings, so the crystal may be unstable against one.", "The values with spin–orbit coupling rest on a further run, with no atom moved. All the others leave it out.", "The hull is built from a list of measured and predicted phases of these elements, in the same method. Most of those were relaxed by a learned potential and then loosely by DFT, which in a few left the potential's cell as it was.", "A label such as In1 counts that element's sites, in the structure's order.", "The formation energy is relative to fcc In, grey Sn and trigonal Se.", "Our list of phases has no other structure of this formula, so none was compared."], "caution": "Some of these results are doubtful; see the notes after them.", "values": {"formation_energy_eV_per_atom": -0.609, "energy_above_hull_meV_per_atom": 12, "cohesive_energy_eV_per_atom": 3.35, "band_gap_eV": 0.13, "gap_is_direct": false, "least_direct_gap_eV": 0.23, "density_g_per_cm3": 5.75, "volume_Å3_per_atom": 26.85, "magnetic_order": "none", "formation_energy_with_spin_orbit_eV_per_atom": -0.607, "band_gap_with_spin_orbit_eV": 0.1, "least_direct_gap_with_spin_orbit_eV": 0.13, "dimensions_of_bonding": 3, "is_polar": true, "nearest_neighbours_Å": {"In–Se": 2.58, "Sn–Se": 2.65}, "neighbours": {"In1": "4 Se (1 at 2.58 and 3 at 2.63 Å) [InSe₄ tetrahedron]", "In2": "6 Se at 2.67 to 2.83 Å [InSe₆ octahedron, angles 79 to 96°]", "Sn": "6 Se (3 at 2.65 and 3 at 2.81 Å) [SnSe₆ octahedron, angles 81 to 96°]", "Se1": "3 In at 2.67 Å", "Se2": "4 In (1 at 2.58 and 3 at 2.80 Å)", "Se3": "3 In (1 at 2.63 and 2 at 2.83 Å) and 1 Sn at 2.81 Å", "Se4": "1 Sn at 2.65 Å and 2 In at 2.71 Å"}, "shortest_distances_of_other_pairs_Å": {"In–In": 3.6, "In–Sn": 3.63}, "lowest_mixture_of_other_formulas": [{"formula": "In2Se3", "space_group": "I4_1/amd", "share_of_atoms": 0.769, "formation_energy_eV_per_atom": -0.674, "structure_is_by_analogy": true}, {"formula": "SnSe2", "space_group": "P-3m1", "share_of_atoms": 0.231, "formation_energy_eV_per_atom": -0.443, "structure_is_from": "the Materials Project"}], "energy_above_that_mixture_meV_per_atom": 12}, "structure": {"cell": {"a": 7.906, "c": 19.347}, "sites": [["In", "3a", 0, 0, 0], ["In", "9b", 0.152, 0.848, 0.4665], ["Sn", "3a", 0, 0, 0.6205], ["Se", "3a", 0, 0, 0.3804], ["Se", "3a", 0, 0, 0.8664], ["Se", "9b", 0.1546, 0.8454, 0.716], ["Se", "9b", 0.1677, 0.8323, 0.2166]], "relaxed_in": "r²SCAN+rVV10", "before_relaxation": {"source": "a calculated one, made by putting other elements into a structure from the Materials Project or the Crystallography Open Database and relaxing it with the learned potential PET-OMat", "space_group": "R3m", "cell": {"a": 8.063, "c": 19.67}, "sites": [["In", "3a", 0, 0, 0], ["In", "9b", 0.1517, 0.8483, 0.4659], ["Sn", "3a", 0, 0, 0.6196], ["Se", "3a", 0, 0, 0.3808], ["Se", "3a", 0, 0, 0.8651], ["Se", "9b", 0.1538, 0.8462, 0.7154], ["Se", "9b", 0.1692, 0.8308, 0.2154]]}}, "notes_on_the_results": {"notes": ["With a gap as narrow as this crystal's, r²SCAN+rVV10 can put the wrong valley lowest, as it does in Ge.", "Through its 4 Se, In1 shares corners with 9 In (In–Se–In 117 to 120°) and 3 Sn. Through its 6 Se, In2 shares edges with 4 In and 2 Sn, and corners with 3 In (In–Se–In 117 to 120°). Through its 6 Se, Sn shares edges with 6 In, and corners with 3 In.", "No moments survive from a start with parallel spins.", "The band gap is indirect, from a point near k = (0.26, 0, 1.17) to Γ. The least direct gap lies at Γ. Here k is in the reciprocal axes of the conventional cell.", "Spin–orbit coupling changes the gap by at most a third, and on average narrows the direct gaps by under a third of the least one, so the bands are taken not to be inverted by it.", "In r²SCAN+rVV10, a gap as narrow as this crystal's is often half the real one, or less."]}, "run_times": {"relaxation_and_ground_state": ["The learned potential PET-MAD, first guess at the structure, which DFT may not use (13 atoms): 18 s on 4 vCPUs (Intel Xeon).", "r²SCAN+rVV10 single point, 5 runs (13 atoms): from 10 s (50 k-points) to 42 s (5×5×5 k-mesh) on 4 vCPUs, summing to 1.9 min.", "r²SCAN+rVV10 relaxation (13 atoms, 5×5×5 k-mesh, 6 steps): 67 s on 4 vCPUs (Intel Xeon 6975P-C).", "r²SCAN+rVV10 single point with band energies, 3 runs (13 atoms, 4×4×4 k-mesh): from 26 s (bands at 22 k-points) to 29 s (bands at 61 k-points) on 4 vCPUs, summing to 81 s.", "r²SCAN+rVV10+SOC single point with band energies (13 atoms, 50 k-points, bands at 10 k-points): 99 s on 4 vCPUs (Intel Xeon 6975P-C).", "r²SCAN+rVV10+SOC single point with band energies (13 atoms, 50 k-points, with a search for the band edges over many further k-points): 45 s on 16 vCPUs (Intel Xeon).", "Together these used 37 vCPU-minutes."]}}